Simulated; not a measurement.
{"film": "CoSi", "face": "CoSi(100)", "precursor": "Co(acac)3", "co_reactants": ["SiCl4", "H2"], "abbreviations": {"Hacac": "acetylacetone (enol), C5H8O2", "acac": "acetylacetonate, C5H7O2"}, "about": "A calculated cycle of thermal atomic layer deposition (ALD), in growth on one face of the film itself, so it says nothing of nucleation on another material. Its values are calculated, and use a measurement only where they say so. The precursor and the process may never have been tried, and volatility wasn't calculated. * marks an adsorbed species, (g) a gas and (s) a solid. Formulas show which atoms are joined, and no multiple bonds.", "caveat": "In rev-vdW-DF2's tests of this slab with Cl, CO and an adatom, a finer k-mesh than the energies' moved an energy of adsorption by up to 0.008 eV (0.5%), a wider cell (where the site was the same) by 0.005 eV (0.3%), and more held layers by 0.01 eV (0.7%), where the percentages are of those energies' mean size. The clean slab has no moment in rev-vdW-DF2, but r²SCAN+rVV10 has a magnetic state that is 20 meV an atom lower, which isn't used.", "series": ["Thermal ALD on CoSi(100) with SiCl4 and then H2, in which the metal's precursor changes", "Thermal ALD on CoSi(100) from Co(acac)3, in which the co-reactant changes", "Thermal ALD from Co(acac)3 and SiCl4 and then H2, in which the film or its face changes"], "conditions": "Co(acac)3 at 10 Pa for 2 s, then SiCl4 at 100 Pa for 10 s, then H2 at 100 Pa for 10 s, each followed by 5 s in vacuum.", "method": {"slab": "The slab was cut from the crystal at rev-vdW-DF2's lattice (a = 4.419 Å), and is 7.5 Å thick, with its lowest 50% of atoms held and Co and Si outermost. In rev-vdW-DF2 it had the lowest surface energy, by only 1 to 3%, of 29 endings of 6 low-index faces that aren't polar, each in its smallest cell, at chemical potentials midway between those of the film's equilibria with its two neighbouring solids.", "dft": "Plane-wave PAW DFT in our DFT code. Each adsorbed fragment and each step was calculated alone on a slab about 11 to 14 Å wide. Learned potentials proposed poses and paths, and rev-vdW-DF2 gave the structures and the adsorbates' harmonic vibrations. r²SCAN+rVV10, optB88-vdW and RPBE are single points on those. optB88-vdW is close kin to rev-vdW-DF2, so their agreement shows little. RPBE has no dispersion, and can leave a molecule unbound on those structures, which acts as a false barrier to its landing, so its kinetics means little for bulky precursors. r²SCAN+rVV10 would make this slab a magnet, so for states with a moment it ran without spin, and rev-vdW-DF2's change with spin was added. ", "network": "The steps were listed by rule: the loss of each ligand, the scissions of small fragments, chosen transfers of H and of ligands, and the ways to volatile products. A step outside that list may be faster. A metal complex or silane that any of our cycles doses is taken only in the pose in which it lands, even where a step makes it on the face. Some have a form that is lower by 0.2 to about 2 eV, so such a step can be far too slow. A larger ligand breaks down only by the one or two routes that a rough search with the learned potential PET-MAD found easiest, and takes H in one order. That choice matters: for one Ru precursor, adding other cycles' carbon fragments cut the growth 7 to 600 times, and the precursor's own deposition thousands of times.", "rates": "Harmonic transition-state theory, on the adsorbates' own modes less a saddle's lowest, with those under 50 cm⁻¹ raised to that, and ideal gases with their full entropy. There's no tunnelling, and equivalent paths count once. Diffusion and a molecule's landing in its adsorbed state are assumed to have no barrier. An atom joins or leaves a solid, with no barrier, as a bare adatom. On a flat face a lone one usually lies well above the solid, so the last ligand may leave more easily at a real step or island. A metal atom can also do so with one of the face's O, as at a kink, and in a further run with one halogen. Either can give etching, which may or may not be real. Where DFT's layers of a compound film's own elements, or of Al or Zn, gather into islands, atoms also pass straight between those and the solids, which can speed etching as well as growth, though a step's values are a lone adatom's. Other atoms first have to leave theirs.", "simulation": "Our own mean-field rate equations, with 15 sites a nm² and nothing fitted to measurements, ran from the clean face for up to 100 cycles. Residues can go on building up for thousands, so even a growth that isn't marked as still changing may later fall, or stop. By-products never return, one with a metal, Si or B but no C or H leaves no faster than its vapour pressure in that functional allows (where it isn't also a reactant, and the calculated solids and 100 Pa of O2 can make it up; RPBE's is often many powers of ten above the others', and can give false etching), and the face keeps its structure. In a cycle, residues stay on top and block the face, and a solid that their chemical potentials favour is only noted. The precursor was also run by itself, on the steps that all its cycles on this face share, and once more with its metal's carbides, nitrides, oxides and phosphides free to grow and one atomic layer of the film within reach. Any carbon of its own can also become graphite, with no barrier, in a third such run, and in no other. In those three its own O, and its N except on a nitride, are crowded as its other fragments are. No other solid has a surface of its own, so the model can miss the growth of an oxide that ends a real window. The cycles ended sooner only where they repeated exactly, or were very slow to integrate. Any others are marked as still changing if their deposit varied by over 5% plus 0.005 atoms a nm² in the last 30, unless they swing. A swing's mean can depend on the time steps. The metal and each calculated compound of the film's two elements can grow, with no barrier to nucleation or to mixing, though a bare metal atom reaches a compound only through its pure solid, and one atomic layer of the earlier film can react in each cycle, or in the whole of a reactant's run by itself. Many windows rest on that depth. Si or B that nothing takes up stays adsorbed, so its dose limits itself by assumption. Bare foreign adatoms that are under 1e-20 a site name no solid, unless the face also holds islands of them, or bare carbon chains.", "crowding": "A fragment's binding weakens as in DFT's layers of it, or of one with the same two or more atoms other than H, and steeply beyond the densest, which a small cell can make too sharp for a large ligand. Any other, and NH3, is raised by the layer's spreading pressure times its van der Waals footprint, and if it's volatile by at most its binding. Any attraction in DFT's layers is left out, unless single atoms gather into islands. A gas with a calculated vapour pressure counts as volatile above 1e-4 Pa, a sharp switch that can itself start or stop the growth. Only this cycle's own layers lend their curves, so another cycle on this face may crowd the same fragment differently. A molecule that may lie on top of the layer takes almost no room, so one that evaporates slowly can pile up past a layer. A metal complex's saddle is raised as its reactants are, and any other by the mean of its two sides. There are no hydrogen bonds between unlike species, so NH3 and H2O are hindered too much. In 5678 of our rev-vdW-DF2 calculations of a fragment or a saddle in a layer of another, made after this rule was chosen, the mean rise was 0.52 eV, and 0.80 eV by this rule, whose mean error was 0.50 eV (77% of the rises' mean size). 40% of those layers were of O, CO, Cl or F, and 75% on pure metals. A full layer can jam, since a step's products need their whole size in it, which can give a false lack of growth. Growth can be very sensitive to those sizes: making one residue 7% smaller cut one cycle's a hundredfold, and giving fragments that differ only in H their own sizes, in place of one, moved some onsets by over 200 K, in several functionals alike. The model also assumes that H crowds only H, that bare metal atoms crowd only each other, that a co-reactant's own O, N, halogen, Si, B, Al or Zn species crowd only each other (but for O beside a halide or oxide precursor), and that all the rest crowd each other. In DFT's layers those groups do crowd each other. The assumption stands in for a real layer's defects and for reactions on top of it, so the groups' amounts can add up to more than a real face holds. One further run has a single group. Where a layer was calculated in two cells, and its lone fragment binds more strongly in the wider one than in the narrower, that gain is left out, as is any smaller repulsion."}, "checks_against_measurements": ["This model missed our pass mark against published processes (70% of each outcome right, and temperatures within 50 K, better than guessing their median and 75% in order). So did an earlier version, whose cases guided its changes. It ran at its own doses, on flat faces, and is fitted to no case, but wasn't built blind to any. Growth counted, self-limited or not, at any temperature that the paper tried, unless one foreign solid stayed favoured. The figures are rev-vdW-DF2's. Its new cases are too few for a pass. Of 6 processes that grew the metal, it grew it in 3, but all of those are just old cases with one more dose. In 6 that grew an oxide or a nitride, it grew no metal, but nothing else either. For 7 precursors, its temperatures of decomposition were a mean 219 K from the published ones (42% of the absolute temperature; +162 K with its sign), or 120 K (23%; +40 K) if their carbon can become graphite, against 85 K for guessing their median. Many of the published ones are only upper bounds, and one is disputed. On the old cases, which are no test of the changes, it grew the metal in 19 of the 24 that did (RPBE in 4, and rev-vdW-DF2 in 2 if every adsorbate crowds every other), and wrongly in 3 of the 11 that didn't. It was off by 78 K (16%; +58 K) in 18 lowest reported temperatures of growth, against 47 K for guessing, and by 267 K (50%; +255 K) in 8 of decomposition, or 126 K (24%; +37 K) with graphite, against 86 K. Temperatures outside 50 to 650 °C count as those ends, and without graphite 9 of the 15 precursors didn't decompose below 650 °C. Most of the processes that grew the metal burn the ligands of Ru, Rh or Ir, and none confirms the model's growth from a chloride, or of a silicide or an aluminide.", "Against the tabulated enthalpies of 26 whole reactions of 12 precursors (halides, carbonyls and RuO₄), for each molecule of precursor, the mean absolute error was 1.57 eV (47% of the mean size) in rev-vdW-DF2, 1.59 (47%) in r²SCAN+rVV10, 1.94 (57%) in optB88-vdW and 1.76 (52%) in RPBE. Every one was too far uphill in every method, so the methods' spread doesn't show this error. VASP repeated three of them in all but RPBE, and was a further 0.05 to 0.36 eV uphill (2% to 13% of the error). In rev-vdW-DF2, 93 differences between them of over 0.3 eV (5.1 on average) were 15% off, and 95% had the right sign. So rev-vdW-DF2 missed our pass mark (0.5 eV and 15%). For 3 that burn two precursors' ligands, the mean absolute error was 5.53 eV (8.9% of the mean size) in rev-vdW-DF2, 4.46 (7.1%) in r²SCAN+rVV10, 5.67 (9.1%) in optB88-vdW and 4.88 (7.8%) in RPBE. So rev-vdW-DF2 missed our pass mark (the same).", "Against 15 barriers of small molecules on Ru, Rh, Ir and NiAl, derived from measurements (three are those of functionals that match molecular beams, one of them RPBE), the mean absolute error was 0.41 eV (46% of the mean size) in rev-vdW-DF2, 0.50 (55%) in r²SCAN+rVV10, 0.35 (39%) in optB88-vdW and 0.16 (18%) in RPBE. On average rev-vdW-DF2 put the 7 from the gas 0.56 eV (77%) too low, the 5 splittings on the surface 0.29 eV (31%) too low and the 3 recombinations 0.28 eV (22%) too high. In rev-vdW-DF2, 29 differences between them of over 0.2 eV (0.87 on average) were 58% off, and 86% had the right sign. So rev-vdW-DF2 missed our pass mark (0.2 eV and 25%, with differences under 50% off and 85% right in sign). RPBE met it. Trends between faces are barely tested. No measured case had a halogen, a precursor or a large ligand, or was on Mo or a silicide.", "Against 9 binding energies of H, O and small molecules on Ru, Rh and Ir, derived from measurements, the mean absolute error was 0.33 eV (29% of the mean size) in rev-vdW-DF2, 0.49 (43%) in r²SCAN+rVV10, 0.33 (29%) in optB88-vdW and 0.29 (25%) in RPBE. In rev-vdW-DF2, all of them were too strong. RPBE's error is mostly that of NH₃ and two alkanes, which it binds too weakly or not at all. In rev-vdW-DF2, 7 differences between them of over 0.2 eV (0.61 on average) were 25% off, and 100% had the right sign. So rev-vdW-DF2 missed our pass mark (0.2 eV and 25%, with differences under 50% off and 85% right in sign). Trends between faces are barely tested. No measured case had a halogen, a precursor or a large ligand, or was on Mo or a compound."], "this_network": {"fragments": 85, "steps": {"with a saddle": 121, "with no saddle on their lowest proposed path": 2, "with an estimated top": 2, "dropped, since a fragment of theirs falls apart by itself": 1}, "layers": 17}, "how_steps_are_given": "All are for the bare face, and count from reactants that lie apart, so crowding changes them. A rate is the constant times each reactant's coverage, and a landing's is for one site at its dose's pressure. The bonds and the prefactor are rev-vdW-DF2's, and the prefactor goes with the electronic barrier at 300 °C. The lists of fastest steps rank only scissions, chosen transfers and desorption, and not additions or most other reverse steps, which may be faster.", "cycle": {"simulation": "rev-vdW-DF2's at 375 °C", "outcome": "self-limited growth", "its last cycle's balance for each Co atom, to two figures, without traces but with side reactions, which an endless supply of gas can make huge": "Co(acac)3(g) + 2.4 SiCl4(g) + 6.3 H2(g) → 0.98 CoSi(s) + 1.4 SiCl2(g) + 5.9 C2H4(g) + 1.5 CO2(g) + 1.6 CO(g) + 0.11 CH4(g) + 6.7 HCl(g) + 1.4 H2O(g)", "route": "One closed route along that cycle's net flows, for one unit of CoSi. Others run beside it, so its net reaction needn't be the balance.", "net": {"reaction": "Co(acac)3(g) + SiCl4(g) + 7/2 H2(g) → CoSi(s) + 6 C2H4(g) + 3 CO2(g) + 4 HCl(g)", "electronic energy, and free energy at 200, 300 and 400 °C with each gas at 1 bar, in eV": {"rev-vdW-DF2": [5.87, -0.3, -1.53, -2.73], "r²SCAN+rVV10": [7.11, 0.93, -0.29, -1.49], "optB88-vdW": [6.3, 0.13, -1.1, -2.3], "RPBE": [3.11, -3.07, -4.29, -5.49]}, "agreement": "The functionals agree on the sign at 300 °C, where they differ by up to 4.00 eV, or 222% of its mean size.", "by_other_methods": {"about": "Enthalpy at 298 K, partly from measurement. The gases and the solid's free atoms are in each method, in Gaussians, with rev-vdW-DF2's vibrations. The atoms condense by their elements' measured enthalpies of sublimation (CRC Handbook, 2000), and a compound forms from its elements in rev-vdW-DF2. It has no spin–orbit coupling, whose lowering of a heavy atom would put deposition further downhill. No rate or simulation uses it. Against the tabulated enthalpies of 12 reductions of gaseous halides and oxides by H₂, the mean absolute error was 0.46 eV (20% of the mean size) in ωB97M-V, 0.55 (23%) in ωB97M(2) and 0.35 (15%) in CCSD(T). So ωB97M-V missed our pass mark (0.5 eV and 15%). On the 26 reactions by which the slabs' methods were checked, the mean absolute error was 0.72 eV (21% of the mean size) in ωB97M-V, 0.85 (25%) in ωB97M(2) and 0.32 (9.4%) in CCSD(T). On the 3 that burn ligands, the mean absolute error was 1.68 eV (2.7% of the mean size) in ωB97M-V, 1.68 (2.7%) in ωB97M(2) and 0.32 (2.1%) in CCSD(T) (on the 1 that gave a value). No scored case had Rh or Ir. The double hybrid ωB97M(2) can break down on Ni and Co complexes: it gives 4.0 eV for Ni(CO)4 → Ni + 4 CO, over twice CCSD(T)'s 1.9. No scored case had Co.", "enthalpy_at_25_°C_eV": {"ωB97M-V": 4.88, "ωB97M(2)": 5.58}}}, "doses": [{"dose": "Co(acac)3", "sum": "CoSi(s) + Co(acac)3(g) → Co2Si(s) + 3 CO2(g) + 21/2 H2(g) + 6 C2*", "steps": [{"step": "Co(acac)3(g) → Co(acac)3*", "rev-vdW-DF2": [-2.16, 0.0, 3.6, 3.6, 3.6], "r²SCAN+rVV10": [-2.54, 0.0, 3.6, 3.6, 3.6], "optB88-vdW": [-2.31, 0.0, 3.6, 3.6, 3.6], "RPBE": [0.79, 0.79, -13.1, -11.6, -10.5]}, {"step": "Co(acac)3* → Co(acac)2* + acac*", "note": "Its lowest proposed path only rose, with no saddle, so the barrier is a lower bound for that path.", "rev-vdW-DF2": [-1.73, 0.87, 4.6, 6.2, 7.3], "r²SCAN+rVV10": [-1.53, 1.0, 3.2, 4.8], "optB88-vdW": [-1.61, 0.84, 5.0, 6.5, 7.6], "RPBE": [-1.17, 0.48, 8.8, 9.6, 10.3], "log10_prefactor": 13.9}, {"step": "Co(acac)2* → Co(acac)* + acac*", "note": "Its top is the highest of several saddles.", "rev-vdW-DF2": [-0.65, 6.2, 7.6, 8.6], "r²SCAN+rVV10": [-0.54, 4.1, 5.8, 7.1], "optB88-vdW": [-0.44, 0.79, 6.0, 7.4, 8.4], "RPBE": [-0.45, 0.57, 8.4, 9.4, 10.1], "bonds_at_the_saddle": "Co–O 1.94 Å", "log10_prefactor": 14.4}, {"step": "Co(acac)* → Co(CH3C(O)CHC(CH2)O)* + H*", "rev-vdW-DF2": [0.19, 0.84, 4.6, 6.0, 7.0], "r²SCAN+rVV10": [0.05, 5.4, 6.7, 7.5], "optB88-vdW": [0.21, 0.94, 3.5, 5.1, 6.2], "RPBE": [0.17, 0.91, 3.9, 5.4, 6.5], "bonds_at_the_saddle": "C–H 1.56 Å", "log10_prefactor": 13.4}, {"step": "Co(CH3C(O)CHC(CH2)O)* → Co* + CH3C(O)CHC(CH2)O*", "note": "Its top is the highest of several saddles.", "rev-vdW-DF2": [0.41, 1.26, 0.2, 2.5, 4.1], "r²SCAN+rVV10": [0.66, -1.8, 0.9, 2.8], "optB88-vdW": [0.38, 1.21, 0.7, 2.9, 4.5], "RPBE": [0.42, 1.16, 1.2, 3.4, 4.9], "bonds_at_the_saddle": "Co–O 2.04 Å", "log10_prefactor": 13.6}, {"step": "acac* → CH3C(O)CHC(CH2)O* + H*", "times": "2", "rev-vdW-DF2": [0.12, 0.68, 6.4, 7.5, 8.3], "r²SCAN+rVV10": [0.13, 0.69, 6.2, 7.4, 8.2], "optB88-vdW": [0.09, 0.71, 6.0, 7.2, 8.0], "RPBE": [0.13, 0.69, 6.3, 7.4, 8.2], "bonds_at_the_saddle": "C–H 1.59 Å", "log10_prefactor": 13.5}, {"step": "CH3C(O)CHC(CH2)O* → CH3CCHC(CH2)O* + O*", "times": "3", "rev-vdW-DF2": [0.04, 1.34, -0.7, 1.7, 3.4], "r²SCAN+rVV10": [0.09, 1.43, -1.6, 0.9, 2.7], "optB88-vdW": [0.05, 1.38, -1.1, 1.3, 3.1], "RPBE": [0.27, 1.45, -1.9, 0.7, 2.5], "bonds_at_the_saddle": "C–O 1.98 Å", "log10_prefactor": 13.5}, {"step": "CH3CCHC(CH2)O* → CH3CCHCCH2* + O*", "times": "3", "rev-vdW-DF2": [-0.41, 0.87, 3.6, 5.2, 6.3], "r²SCAN+rVV10": [-0.64, 0.83, 4.1, 5.6, 6.6], "optB88-vdW": [-0.36, 0.91, 3.2, 4.9, 6.0], "RPBE": [-0.29, 1.15, 0.6, 2.7, 4.2], "bonds_at_the_saddle": "C–O 1.98 Å", "log10_prefactor": 12.9}, {"step": "CH3CCHCCH2* → CH3CCHCCH* + H*", "times": "3", "rev-vdW-DF2": [-0.08, 0.29, 10.8, 11.2, 11.5], "r²SCAN+rVV10": [-0.09, 0.31, 10.7, 11.1, 11.4], "optB88-vdW": [-0.06, 0.34, 10.4, 10.9, 11.2], "RPBE": [-0.07, 0.31, 10.7, 11.1, 11.4], "bonds_at_the_saddle": "C–H 1.61 Å", "log10_prefactor": 13.8}, {"step": "CH3CCHCCH* → CH2CCHCCH* + H*", "times": "3", "rev-vdW-DF2": [0.55, 0.9, 4.4, 5.9, 6.9], "r²SCAN+rVV10": [0.58, 0.93, 4.1, 5.6, 6.7], "optB88-vdW": [0.54, 0.93, 4.1, 5.7, 6.8], "RPBE": [0.65, 1.03, 3.1, 4.8, 6.0], "bonds_at_the_saddle": "C–H 1.84 Å", "log10_prefactor": 13.8}, {"step": "CH2CCHCCH* → CH2CCHC* + CH*", "times": "3", "rev-vdW-DF2": [0.71, 1.63, -3.7, -0.7, 1.4], "r²SCAN+rVV10": [0.66, 1.76, -5.0, -1.9, 0.4], "optB88-vdW": [0.7, 1.63, -3.7, -0.7, 1.4], "RPBE": [0.8, 1.75, -5.0, -1.8, 0.4], "bonds_at_the_saddle": "C–C 2.13 Å", "log10_prefactor": 13.6}, {"step": "CH2CCHC* → CH2CCC* + H*", "times": "3", "rev-vdW-DF2": [0.64, 1.16, 2.1, 4.0, 5.4], "r²SCAN+rVV10": [0.57, 1.14, 2.4, 4.3, 5.6], "optB88-vdW": [0.7, 1.24, 1.3, 3.4, 4.9], "RPBE": [0.78, 1.36, 0.0, 2.3, 4.0], "bonds_at_the_saddle": "C–H 1.81 Å", "log10_prefactor": 14.3}, {"step": "CH2CCC* → CH2C* + C2*", "times": "3", "rev-vdW-DF2": [0.65, 1.21, 0.8, 3.0, 4.5], "r²SCAN+rVV10": [0.55, 1.18, 1.1, 3.2, 4.7], "optB88-vdW": [0.63, 1.23, 0.6, 2.8, 4.4], "RPBE": [0.63, 1.29, 0.0, 2.3, 3.9], "bonds_at_the_saddle": "C–C 2.05 Å", "log10_prefactor": 13.6}, {"step": "CH2C* → CHC* + H*", "times": "3", "rev-vdW-DF2": [0.65, 0.84, 5.5, 6.8, 7.7], "r²SCAN+rVV10": [0.64, 0.85, 5.3, 6.6, 7.6], "optB88-vdW": [0.62, 0.92, 4.5, 6.0, 7.1], "RPBE": [0.52, 1.0, 3.7, 5.4, 6.5], "bonds_at_the_saddle": "C–H 1.78 Å", "log10_prefactor": 14.1}, {"step": "CHC* → C2* + H*", "times": "3", "rev-vdW-DF2": [0.45, 0.83, 5.3, 6.6, 7.5], "r²SCAN+rVV10": [0.34, 0.72, 6.4, 7.6, 8.4], "optB88-vdW": [0.58, 1.0, 3.5, 5.1, 6.3], "RPBE": [0.64, 1.08, 2.6, 4.4, 5.7], "bonds_at_the_saddle": "C–H 1.66 Å", "log10_prefactor": 13.9}, {"step": "CH* + O* → HCO*", "times": "3", "rev-vdW-DF2": [0.41, 1.23, 0.2, 2.5, 4.1], "r²SCAN+rVV10": [0.56, 1.32, -0.8, 1.6, 3.3], "optB88-vdW": [0.47, 1.32, -0.8, 1.6, 3.3], "RPBE": [0.11, 1.05, 2.1, 4.0, 5.4], "bonds_at_the_saddle": "C–O 1.89 Å", "log10_prefactor": 13.3}, {"step": "HCO* → CO* + H*", "times": "3", "rev-vdW-DF2": [-0.78, 0.49, 8.7, 9.6, 10.2], "r²SCAN+rVV10": [-0.82, 0.61, 7.5, 8.6, 9.4], "optB88-vdW": [0.47, 9.0, 9.8, 10.4], "RPBE": [-0.9, 0.36, 10.1, 10.7, 11.2], "bonds_at_the_saddle": "C–H 1.13 Å", "log10_prefactor": 13.9}, {"step": "CO* + O* → CO2*", "times": "3", "rev-vdW-DF2": [1.19, 1.52, -3.0, -0.2, 1.8], "r²SCAN+rVV10": [1.27, 1.61, -4.0, -1.0, 1.1], "optB88-vdW": [1.26, 1.53, -3.2, -0.3, 1.7], "RPBE": [1.09, 1.42, -1.9, 0.7, 2.5], "bonds_at_the_saddle": "O–C 1.83 Å", "log10_prefactor": 13.2}, {"step": "CO2* → CO2(g)", "times": "3", "rev-vdW-DF2": [0.58, 0.58, 10.1, 11.1, 11.8], "r²SCAN+rVV10": [0.7, 0.7, 8.7, 10.0, 10.8], "optB88-vdW": [0.6, 0.6, 9.8, 10.9, 11.6], "RPBE": [-0.02, 0.0, 13.0, 13.1, 13.1], "log10_prefactor": 16.1}, {"step": "2 H* → H2*", "times": "21/2", "rev-vdW-DF2": [-0.21, 0.22, 11.6, 12.0, 12.3], "r²SCAN+rVV10": [-0.26, 0.16, 12.2, 12.5, 12.7], "optB88-vdW": [-0.2, 0.26, 11.1, 11.6, 11.9], "RPBE": [-0.21, 0.26, 11.1, 11.6, 11.9], "bonds_at_the_saddle": "H–H 1.97 Å", "log10_prefactor": 13.9}, {"step": "H2* → H2(g)", "times": "21/2", "rev-vdW-DF2": [0.66, 0.66, 8.5, 9.6, 10.3], "r²SCAN+rVV10": [0.83, 0.83, 6.6, 8.0, 9.0], "optB88-vdW": [0.59, 0.59, 9.2, 10.2, 10.8], "RPBE": [0.44, 0.44, 10.8, 11.5, 11.9], "log10_prefactor": 15.3}, {"step": "Co* → Co(s)", "note": "r²SCAN+rVV10's energy is left out, since the adatom's borrowed change with spin wouldn't cancel against the solid's own. That functional's simulation still uses it.", "reaction_energy_eV": {"rev-vdW-DF2": -1.12, "optB88-vdW": -1.08, "RPBE": -0.96}}, {"step": "2 CoSi(s) → Co2Si(s) + Si*", "reaction_energy_eV": {"rev-vdW-DF2": 0.94, "r²SCAN+rVV10": 0.9, "optB88-vdW": 0.84, "RPBE": 0.96}}, {"step": "Co(s) + Si* → CoSi(s)", "reaction_energy_eV": {"rev-vdW-DF2": -1.09, "r²SCAN+rVV10": -0.94, "optB88-vdW": -1.0, "RPBE": -1.05}}]}, {"dose": "SiCl4", "sum": "Co2Si(s) + SiCl4(g) → 2 CoSi(s) + 4 Cl*", "steps": [{"step": "SiCl4(g) → SiCl4*", "rev-vdW-DF2": [-0.63, 0.0, 4.8, 4.8, 4.7], "r²SCAN+rVV10": [-0.74, 0.0, 4.8, 4.8, 4.7], "optB88-vdW": [-0.71, 0.0, 4.8, 4.8, 4.7], "RPBE": [0.26, 0.26, -1.6, -0.9, -0.3]}, {"step": "SiCl4* → SiCl3* + Cl*", "rev-vdW-DF2": [-1.24, 0.52, 7.2, 8.1, 8.8], "r²SCAN+rVV10": [0.64, 5.9, 7.1, 7.9], "optB88-vdW": [-1.18, 0.57, 6.7, 7.7, 8.5], "RPBE": [-0.98, 0.82, 4.1, 5.6, 6.6], "bonds_at_the_saddle": "Si–Cl 2.10 Å", "log10_prefactor": 12.7}, {"step": "SiCl3* → SiCl2* + Cl*", "rev-vdW-DF2": [0.05, 0.12, 11.6, 11.9, 12.0], "r²SCAN+rVV10": [-0.08, 0.09, 11.9, 12.1, 12.2], "optB88-vdW": [0.19, 0.19, 11.1, 11.5, 11.9], "RPBE": [0.22, 0.22, 10.8, 11.3, 11.6], "bonds_at_the_saddle": "Cl–Si 2.69 Å", "log10_prefactor": 12.9}, {"step": "SiCl2* → SiCl* + Cl*", "rev-vdW-DF2": [-0.06, 0.23, 10.1, 10.5, 10.8], "r²SCAN+rVV10": [0.01, 0.23, 10.1, 10.5, 10.8], "optB88-vdW": [-0.06, 0.22, 10.2, 10.6, 10.9], "RPBE": [-0.01, 0.19, 10.5, 10.8, 11.1], "bonds_at_the_saddle": "Cl–Si 3.58 Å", "log10_prefactor": 12.5}, {"step": "SiCl* → Cl* + Si*", "rev-vdW-DF2": [0.03, 0.09, 11.6, 11.8, 11.9], "r²SCAN+rVV10": [-0.03, 0.1, 11.5, 11.7, 11.8], "optB88-vdW": [0.04, 0.09, 11.7, 11.8, 11.9], "RPBE": [-0.03, 0.09, 11.7, 11.8, 11.9], "bonds_at_the_saddle": "Si–Cl 3.07 Å", "log10_prefactor": 12.6}, {"step": "Co2Si(s) + Si* → 2 CoSi(s)", "reaction_energy_eV": {"rev-vdW-DF2": -0.94, "r²SCAN+rVV10": -0.9, "optB88-vdW": -0.84, "RPBE": -0.96}}]}, {"dose": "H2", "sum": "14 H2(g) + 6 C2* + 4 Cl* → 6 C2H4(g) + 4 HCl(g)", "steps": [{"step": "H2(g) → H2*", "times": "14", "rev-vdW-DF2": [-0.66, 0.0, 5.8, 5.7, 5.7], "r²SCAN+rVV10": [-0.83, 0.0, 5.8, 5.7, 5.7], "optB88-vdW": [-0.59, 0.0, 5.8, 5.7, 5.7], "RPBE": [-0.44, 0.0, 5.8, 5.7, 5.7]}, {"step": "H2* → 2 H*", "times": "14", "rev-vdW-DF2": [0.21, 0.43, 9.6, 10.2, 10.7], "r²SCAN+rVV10": [0.26, 0.42, 9.6, 10.3, 10.7], "optB88-vdW": [0.2, 0.46, 9.2, 9.9, 10.4], "RPBE": [0.21, 0.47, 9.1, 9.8, 10.4], "bonds_at_the_saddle": "H–H 1.97 Å", "log10_prefactor": 14.0}, {"step": "C2* + H* → CHC*", "times": "6", "rev-vdW-DF2": [-0.45, 0.38, 9.4, 10.1, 10.6], "r²SCAN+rVV10": [-0.34, 0.38, 9.4, 10.1, 10.6], "optB88-vdW": [-0.58, 0.42, 9.0, 9.8, 10.3], "RPBE": [-0.64, 0.43, 8.8, 9.6, 10.2], "bonds_at_the_saddle": "C–H 1.66 Å", "log10_prefactor": 13.4}, {"step": "CHC* + H* → CH2C*", "times": "6", "rev-vdW-DF2": [-0.65, 0.19, 10.5, 10.8, 11.0], "r²SCAN+rVV10": [-0.64, 0.22, 10.1, 10.5, 10.8], "optB88-vdW": [-0.62, 0.3, 9.2, 9.8, 10.2], "RPBE": [-0.52, 0.48, 7.3, 8.2, 8.8], "bonds_at_the_saddle": "C–H 1.78 Å", "log10_prefactor": 12.4}, {"step": "CH2C* + H* → CH2CH*", "times": "6", "rev-vdW-DF2": [0.42, 8.6, 9.4, 9.9], "r²SCAN+rVV10": [-0.78, 0.42, 8.5, 9.3, 9.9], "optB88-vdW": [-0.82, 0.45, 8.2, 9.1, 9.7], "RPBE": [-0.9, 0.48, 8.0, 8.9, 9.5], "bonds_at_the_saddle": "C–H 1.71 Å", "log10_prefactor": 13.0}, {"step": "CH2CH* + H* → CH3CH*", "times": "6", "rev-vdW-DF2": [0.1, 0.36, 9.3, 10.0, 10.5], "r²SCAN+rVV10": [0.05, 0.33, 9.6, 10.3, 10.7], "optB88-vdW": [0.12, 0.4, 8.9, 9.7, 10.2], "RPBE": [0.06, 0.36, 9.3, 10.0, 10.5], "bonds_at_the_saddle": "C–H 1.78 Å", "log10_prefactor": 13.2}, {"step": "CH3CH* + H* → C2H5*", "times": "6", "rev-vdW-DF2": [-0.31, 0.17, 11.5, 11.9, 12.2], "r²SCAN+rVV10": [-0.25, 0.26, 10.5, 11.1, 11.5], "optB88-vdW": [-0.38, 0.13, 12.0, 12.3, 12.5], "RPBE": [-0.46, 0.08, 12.4, 12.7, 12.9], "bonds_at_the_saddle": "C–H 1.83 Å", "log10_prefactor": 13.4}, {"step": "C2H5* → C2H4* + H*", "times": "6", "rev-vdW-DF2": [0.06, 0.64, 7.1, 8.2, 8.9], "r²SCAN+rVV10": [0.11, 0.7, 6.6, 7.7, 8.5], "optB88-vdW": [0.1, 0.75, 6.0, 7.3, 8.1], "RPBE": [0.14, 5.9, 7.2, 8.1], "bonds_at_the_saddle": "C–H 1.53 Å", "log10_prefactor": 13.8}, {"step": "C2H4* → C2H4(g)", "times": "6", "rev-vdW-DF2": [1.32, 1.32, 2.9, 5.2, 6.8], "r²SCAN+rVV10": [1.47, 1.47, 1.4, 3.9, 5.7], "optB88-vdW": [1.27, 1.27, 3.5, 5.7, 7.2], "RPBE": [0.69, 0.69, 9.6, 10.8, 11.5], "log10_prefactor": 16.8}, {"step": "Cl* + H* → HCl*", "times": "4", "rev-vdW-DF2": [0.93, 1.02, 3.5, 5.3, 6.6], "r²SCAN+rVV10": [0.99, 1.09, 2.8, 4.8, 6.1], "optB88-vdW": [0.93, 1.06, 3.1, 5.0, 6.3], "RPBE": [0.89, 1.0, 3.7, 5.5, 6.8], "bonds_at_the_saddle": "Cl–H 1.53 Å", "log10_prefactor": 14.3}, {"step": "HCl* → HCl(g)", "times": "4", "rev-vdW-DF2": [0.47, 0.47, 10.0, 10.7, 11.2], "r²SCAN+rVV10": [0.57, 0.57, 8.9, 9.8, 10.4], "optB88-vdW": [0.47, 0.47, 10.0, 10.7, 11.2], "RPBE": [0.04, 0.04, 13.0, 13.1, 13.1], "log10_prefactor": 14.8}]}]}, "competing_reactions": {"fastest_steps_of_each_reactant_and_ligand": {"Co(acac)3*": [{"step": "Co(acac)3* → Co(CH3C(O)CHC(CH2)O)(acac)2* + H*", "rev-vdW-DF2": [0.73, 5.4, 6.5, 7.3], "r²SCAN+rVV10": [-1.03, 0.72, 5.5, 6.6, 7.4], "optB88-vdW": [-1.14, 0.82, 4.4, 5.7, 6.6], "RPBE": [-0.15, 1.01, 2.4, 4.1, 5.2], "bonds_at_the_saddle": "C–H 1.65 Å", "log10_prefactor": 12.9}, {"step": "Co(acac)3* → Co(acac)2* + acac*", "values": "as above"}, {"step": "Co(acac)3* + H* → Co(acac)2* + Hacac*", "note": "Its top is the highest of several saddles.", "rev-vdW-DF2": [0.96, 3.6, 5.3, 6.5], "r²SCAN+rVV10": [-1.13, 1.09, 2.2, 4.1, 5.5], "optB88-vdW": [-1.31, 1.02, 2.9, 4.8, 6.0], "RPBE": [-0.98, 1.01, 3.0, 4.8, 6.1], "bonds_at_the_saddle": "Co–O 1.96 Å, O–H 1.29 Å", "log10_prefactor": 13.7}, {"step": "Co(acac)3* → Co(acac)3(g)", "rev-vdW-DF2": [2.16, 2.16, -1.8, 2.3, 5.1], "r²SCAN+rVV10": [2.54, 2.54, -5.9, -1.1, 2.2], "optB88-vdW": [2.31, 2.31, -3.4, 0.9, 3.9], "RPBE": [-0.79, 0.0, 13.0, 13.1, 13.1], "log10_prefactor": 21.3}], "SiCl4*": [{"step": "SiCl4* → SiCl4(g)", "rev-vdW-DF2": [0.63, 0.63, 9.9, 10.9, 11.5], "r²SCAN+rVV10": [0.74, 0.74, 8.7, 9.9, 10.7], "optB88-vdW": [0.71, 0.71, 9.0, 10.2, 10.9], "RPBE": [-0.26, 0.0, 13.0, 13.1, 13.1], "log10_prefactor": 16.4}, {"step": "SiCl4* → SiCl3* + Cl*", "values": "as above"}], "H2*": [{"step": "H2* → 2 H*", "values": "as above"}, {"step": "H2* → H2(g)", "values": "as above"}], "acac*": [{"step": "acac* → CH3C(O)CHC(CH2)O* + H*", "values": "as above"}, {"step": "acac* → CH3CCHC(CH3)O* + O*", "rev-vdW-DF2": [-0.05, 0.83, 3.6, 5.1, 6.2], "r²SCAN+rVV10": [-0.11, 0.86, 3.3, 4.8, 5.9], "optB88-vdW": [-0.04, 0.85, 3.4, 4.9, 6.0], "RPBE": [0.26, 1.07, 1.1, 3.0, 4.4], "bonds_at_the_saddle": "C–O 2.10 Å", "log10_prefactor": 12.4}]}, "the_precursor_alone": {"gases_given_off_less_taken_up_per_nm2": {"H2(g)": 8.1, "CO(g)": 1.3, "CO2(g)": 1.1, "Co(acac)3(g)": -0.78, "H2O(g)": 0.068, "C2H2(g)": 0.0086}, "left_on_each_nm2": {"C2*": 4.6, "O*": 1.0}, "one_of_its_routes": "CoSi(s) + Co(acac)3(g) → Co2Si(s) + 3 CO2(g) + 21/2 H2(g) + 6 C2*", "steps": [{"step": "Co(acac)3(g) → Co(acac)3*", "values": "as above"}, {"step": "Co(acac)3* → Co(acac)2* + acac*", "values": "as above"}, {"step": "Co(acac)2* → Co(acac)* + acac*", "values": "as above"}, {"step": "Co(acac)* → Co(CH3C(O)CHC(CH2)O)* + H*", "values": "as above"}, {"step": "Co(CH3C(O)CHC(CH2)O)* → Co* + CH3C(O)CHC(CH2)O*", "values": "as above"}, {"step": "acac* → CH3C(O)CHC(CH2)O* + H*", "times": "2", "values": "as above"}, {"step": "CH3C(O)CHC(CH2)O* → CH3CCHC(CH2)O* + O*", "times": "3", "values": "as above"}, {"step": "CH3CCHC(CH2)O* → CH3CCHCCH2* + O*", "times": "3", "values": "as above"}, {"step": "CH3CCHCCH2* → CH3CCHCCH* + H*", "times": "3", "values": "as above"}, {"step": "CH3CCHCCH* → CH2CCHCCH* + H*", "times": "3", "values": "as above"}, {"step": "CH2CCHCCH* → CH2CCHC* + CH*", "times": "3", "values": "as above"}, {"step": "CH2CCHC* → CH2CCC* + H*", "times": "3", "values": "as above"}, {"step": "CH2CCC* → CH2C* + C2*", "times": "3", "values": "as above"}, {"step": "CH2C* → CHC* + H*", "times": "3", "values": "as above"}, {"step": "CHC* → C2* + H*", "times": "3", "values": "as above"}, {"step": "CH* + O* → HCO*", "times": "3", "values": "as above"}, {"step": "HCO* → CO* + H*", "times": "3", "values": "as above"}, {"step": "CO* + O* → CO2*", "times": "3", "values": "as above"}, {"step": "CO2* → CO2(g)", "times": "3", "values": "as above"}, {"step": "2 H* → H2*", "times": "21/2", "values": "as above"}, {"step": "H2* → H2(g)", "times": "21/2", "values": "as above"}, {"step": "Co* → Co(s)", "values": "as above"}, {"step": "2 CoSi(s) → Co2Si(s) + Si*", "values": "as above"}, {"step": "Co(s) + Si* → CoSi(s)", "values": "as above"}]}, "by_thermodynamics": {"about": "Each reactant's most favourable overall reaction by itself or with the film, whatever its rate, among the calculated solids and this network's gases, by rev-vdW-DF2's free energy at 300 °C.", "Co(acac)3": {"reaction": "7 CoSi(s) + Co(acac)3(g) → 4 Co2Si(s) + 3 SiO2(s) + 39/4 C(s) + 21/4 CH4(g)", "electronic energy, and free energy at 200, 300 and 400 °C with each gas at 1 bar, in eV": {"rev-vdW-DF2": [-14.93, -17.24, -17.64, -18.03], "r²SCAN+rVV10": [-16.03, -18.34, -18.74, -19.12], "optB88-vdW": [-16.03, -18.34, -18.74, -19.13], "RPBE": [-13.02, -15.33, -15.73, -16.12]}, "agreement": "The functionals agree on the sign at 300 °C, where they differ by up to 3.01 eV, or 17% of its mean size."}, "SiCl4": "none", "H2": "none"}, "decomposition_in_the_gas": {"method": "Single points in Gaussian bases in our DFT code, on PBE0-D3(BJ) structures, for the single steps that a search with the learned potential OrbMol-v2 found likeliest. Saddles have transition-state theory's rates, and bonds that break without one a ceiling, from rejoining at every collision. The rates are for 10 Pa of the vapour in 100 Pa of N2, and are forward ones alone, so less is lost where the products rejoin. Surfaces, chains and routes of several steps aren't counted, and can be far faster. Against 5 measured rates of silanes' and aluminium alkyls' eliminations at high pressure, the rates were off by a mean factor of 18.1 in ωB97M-V, 19.8 in PBE0-D3(BJ) and 86.0 in r²SCAN-D4. As free-energy barriers, in ωB97M-V, 8 differences between them of over 0.2 eV (0.68 on average) were 29% off, and 100% had the right sign. So ωB97M-V missed our pass mark (tenfold, with differences under 50% off and 85% right in sign). No transition metal's rate was checked, nor the slowing at low pressure. These rates aren't in the simulation.", "Co(acac)3": {"fastest_at_400_°C": "Co(acac)3 → Co(acac)2 + acac", "doubts": ["Some of these results are doubtful; see the notes after them."], "log10 of a ceiling on the calculated channels' forward rate per second at 200, 300 and 400 °C": {"ωB97M-V": [3.7, 6.5, 6.8], "PBE0-D3(BJ)": [6.1, 6.8, 6.8], "r²SCAN-D4": [-4.1, 0.7, 4.1], "ωB97M(2)": [-4.9, 0.1, 3.5]}, "notes_on_the_results": {"doubts": ["The fastest channel, Co(acac)3 → Co(acac)2 + acac, needs a change of spin, so its real rate may be lower by many powers of ten."]}}, "SiCl4": {"fastest_at_400_°C": "SiCl4 → SiCl3 + Cl", "log10 of a ceiling on the calculated channels' forward rate per second at 200, 300 and 400 °C": {"ωB97M-V": [-33.7, -25.2, -19.3], "PBE0-D3(BJ)": [-31.8, -23.6, -18.0], "r²SCAN-D4": [-31.6, -23.5, -17.9], "ωB97M(2)": [-33.3, -24.9, -19.1], "CCSD(T)": [-32.7, -24.4, -18.6]}}, "H2": {"fastest_at_400_°C": "H2 → 2 H", "log10 of a ceiling on the calculated channels' forward rate per second at 200, 300 and 400 °C": {"ωB97M-V": [-39.8, -31.6, -25.8], "PBE0-D3(BJ)": [-38.0, -30.1, -24.5], "r²SCAN-D4": [-39.4, -31.3, -25.6], "ωB97M(2)": [-39.8, -31.6, -25.8], "CCSD(T)": [-40.2, -31.9, -26.1]}}}}, "simulated_growth": {"about": "Simulated every 25 °C. Growth is the metal's atoms a nm² in the last cycle, and counts from 0.15. It's unlimited, as in chemical vapour deposition, if it's over 30 or if a dose of the precursor by itself still deposits over a quarter as much after 200 to 1,900 s of it, on the shared steps, which lack any traps or routes that this cycle's add. That deposit may then still be changing, by tenfold or more. What one reactant deposits otherwise is named at about that share, and etching is a net loss of the metal. Such rates assume an endless supply of gas. Self-limited growth needn't be saturated, since the cycle may clear the residues that stop a reactant by itself. A window is where growth is self-limited, the metal's share of the deposit is within 9 at.% of the film's, the precursor doesn't go on depositing with its residues, and no foreign solid is named. One is named only if it's favoured at the end of every dose (in unlimited growth, of the precursor's), among the elements and the incomplete set of compounds, nearly all binary, that were calculated. The face also has to hold over one atom a nm² of each of its foreign elements, even if only in whole ligands, so a solid may be favoured within a window too. Of several, the one that gains most for each of its atoms is named, though another may be more stable. Wherever growth passed those tests as self-limited, up to five cycles were also run with the precursor's dose 100 times as long, and likewise with that of any co-reactant with Al or Zn. The precursor's part of a deposit is its metal, and that co-reactant's is all the rest. Unless that part was then under 4.5 atoms a nm², or under 7.5 times the usual growth, whole runs followed with the dose 10 and 100 times as long, and one that swings gives its mean. A rise from one length to the next is steep if each usual dose's length adds over 0.15 atoms a nm², and over a quarter of the usual growth. Growth doesn't count as self-limited where that part passes 45 atoms a nm² (80 for the precursor on a metal, with a co-reactant of Si or B, or with one of Al or Zn where the precursor alone deposits under 0.15) with or after a steep rise, even if it then levels off. Where the hundredfold dose gave under 45, but over 13.5 and over 22.5 times the usual growth, a dose 1,000 times as long was run too, which counts only if its own rise is steep. All those runs start from the clean face, which a longer dose can poison sooner, so a rise can be missed. All four functionals put every checked deposition from a halide, a carbonyl or RuO4 too far uphill, by about half of its enthalpy's mean size, so a lack of growth, or etching, may be false even where they agree.", "doubt": "At 475 °C in rev-vdW-DF2; 425 °C in optB88-vdW the deposit's ratio of Si to Co is over an eighth off 1, so some or all of it is another silicide or the metal, though it counts as CoSi. The precursor's carbon has no sink in the model's main runs, so any that stays shuts the face, and limits the growth by assumption. A lack of deposition by the precursor alone, or a window's upper end, is therefore no sign that it's stable. In the other limit, if its carbon can also become graphite with no barrier, which may be too easy, the precursor alone first goes on depositing at 325 °C in rev-vdW-DF2. Only bare C atoms and chains become graphite, so any other fragments can jam the face, and delay that by over 100 K. Whether rev-vdW-DF2 has a window rests on which adsorbates are assumed to crowd each other.", "rev-vdW-DF2": {"outcomes": {"50 to 100 °C": "no growth of CoSi, with solid SiO2 favoured", "125 to 225 °C": "no growth of CoSi", "250 to 275 °C": "no growth of CoSi, with solid SiC favoured", "300 °C": "self-limited growth, with solid SiC favoured", "325 to 475 °C": "self-limited growth", "500 to 600 °C": "self-limited growth, off the film's composition", "625 °C": "no growth of CoSi", "650 °C": "etching"}, "°C": [100, 150, 200, 250, 300, 350], "Co in a cycle": [0.0052, 0, 0, 0.018, 0.31, 0.74, 0.78], "Si in a cycle": [0.0052, 0.018, 0, 0.035, 0.32, 0.74], "Co from the precursor alone, with no sink for its carbon": [0, 0, 0, 0, 0, 0, 0.0052], "Co from the precursor alone, if its residues can form solids, and its carbon graphite, with no barrier": [0, 0, 0, 0, 0.067, 0.39, 1.7], "still_changing_in_the_last_cycle": "125 to 150 °C", "C left in broken ligands by its first dose": [12, 11, 10, 9.9, 10, 8.9, 9.2], "at_275_°C_where_the_cycles_give_no_growth": {"left_on_each_nm2": {"Si*": 13, "CH2CCHCCH*": 2.6, "C2*": 0.53}, "most_limiting_step": "CH2CCHCCH* → CH2CCHC* + CH*, in the dose and purge of H2. Its barrier on the bare face is 1.63 eV. Made ten times faster both ways, it raises the growth a few cycles later from 0.095 to 0.34, the most of 40 tried that pile up no residue. Over the last 20 of 200 more cycles the mean growth is 0.36 with that haste, and 0.095 without."}}, "r²SCAN+rVV10": {"outcomes": {"50 to 125 °C": "no growth of CoSi, with solid SiO2 favoured", "150 to 300 °C": "no growth of CoSi", "325 °C": "no growth of CoSi, with solid SiC favoured", "350 to 375 °C": "self-limited growth, off the film's composition, with solid SiC favoured", "400 to 550 °C": "self-limited growth", "575 to 625 °C": "etching", "650 °C": "etching; a dose converts or removes nearly all of the main solid within reach, so the amounts may depend on that assumed depth"}, "°C": [100, 150, 200, 250, 300, 350], "Co in a cycle": [0, 0, 0, 0, 0.031, 0.33, 0.71], "Si in a cycle": [0, 0.019, 0, 0, 0.061, 0.58, 0.78], "Co from the precursor alone, with no sink for its carbon": [0, 0, 0, 0, 0, 0, 0], "Co from the precursor alone, if its residues can form solids, and its carbon graphite, with no barrier": [0, 0, 0, 0, 0, 0.032, 0.021], "still_changing_in_the_last_cycle": "175 to 200 °C", "C left in broken ligands by its first dose": [12, 13, 13, 12, 10, 8.6], "at_325_°C_where_the_cycles_give_no_growth": {"left_on_each_nm2": {"Si*": 12, "CH2CCHCCH*": 2.4, "C2*": 0.87, "CH*": 0.072}, "most_limiting_step": "CH2CCHCCH* → CH2CCHC* + CH*, in the dose and purge of H2. Its barrier on the bare face is 1.76 eV. Made ten times faster both ways, it raises the growth a few cycles later from 0.13 to 0.41, the most of 39 tried that pile up no residue. Over the last 20 of 200 more cycles the mean growth is 0.42 with that haste, and 0.13 without."}}, "optB88-vdW": {"outcomes": {"50 to 100 °C": "no growth of CoSi, with solid SiO2 favoured", "125 to 200 °C": "no growth of CoSi", "225 to 275 °C": "no growth of CoSi, with solid SiC favoured", "300 °C": "self-limited growth, with solid SiC favoured", "325 °C": "self-limited growth, with solid C favoured", "350 to 425 °C": "self-limited growth", "450 to 575 °C": "self-limited growth, off the film's composition", "600 to 625 °C": "etching", "650 °C": "etching; a dose converts or removes nearly all of the main solid within reach, so the amounts may depend on that assumed depth"}, "°C": [100, 150, 200, 250, 300, 350], "Co in a cycle": [0, 0, 0, 0.0091, 0.21, 0.71, 0.78], "Si in a cycle": [0.009, 0, 0, 0.018, 0.22, 0.7, 0.69], "Co from the precursor alone, with no sink for its carbon": [0.0091, 0, 0, 0, 0, 0, 0.023], "Co from the precursor alone, if its residues can form solids, and its carbon graphite, with no barrier": [0.0091, 0, 0, 0, 0.03, 0.011, 0], "still_changing_in_the_last_cycle": "200 °C", "C left in broken ligands by its first dose": [13, 13, 14, 13, 11, 8.6, 8.5], "at_275_°C_where_the_cycles_give_no_growth": {"left_on_each_nm2": {"Si*": 12, "CH2CCHCCH*": 3.1, "C2*": 0.31}, "most_limiting_step": "CH2CCHCCH* → CH2CCHC* + CH*, in the dose and purge of H2. Its barrier on the bare face is 1.63 eV. Made ten times faster both ways, it raises the growth a few cycles later from 0.042 to 0.12, the most of 44 tried that pile up no residue. Over the last 20 of 200 more cycles the mean growth is 0.12 with that haste, and 0.042 without."}}, "RPBE": {"outcomes": {"50 to 650 °C": "no growth of CoSi"}, "°C": [100, 150, 200, 250, 300, 350], "Co in a cycle": [0, 0, 0, 0, 0, 0, 0], "Si in a cycle": [0, 0, 0, 0, 0, 0, 0], "Co from the precursor alone, with no sink for its carbon": [0, 0, 0, 0, 0, 0, 0], "Co from the precursor alone, if its residues can form solids, and its carbon graphite, with no barrier": [0, 0, 0, 0, 0, 0, 0], "C left in broken ligands by its first dose": [0, 0, 0, 0, 0, 0, 0], "at_400_°C_where_the_cycles_give_no_growth": {"left_on_each_nm2": {}, "most_limiting_step": "None was confirmed. Making SiCl4* → SiCl3* + Cl* ten times faster both ways raises the growth a few cycles later from 1.8e-06 to 1.7e-05, the most of 6 tried that pile up no residue, but that gain fades. Over the last 20 of 200 more cycles the mean growth is 4.7e-07 with that haste, and 1e-06 without. No other step was followed so long."}}, "rev-vdW-DF2, if every adsorbate crowds every other": {"50 to 100 °C": "no growth of CoSi, with solid SiO2 favoured", "125 to 275 °C": "no growth of CoSi", "300 to 650 °C": "self-limited growth, off the film's composition"}, "rev-vdW-DF2, if a metal atom can join or leave the film with one halogen, as at a kink": {"50 to 100 °C": "no growth of CoSi, with solid SiO2 favoured", "125 to 225 °C": "no growth of CoSi", "250 to 275 °C": "no growth of CoSi, with solid SiC favoured", "300 °C": "self-limited growth, with solid SiC favoured", "325 to 475 °C": "self-limited growth", "500 to 600 °C": "self-limited growth, off the film's composition", "625 °C": "no growth of CoSi", "650 °C": "etching"}}, "one_simulated_cycle": {"about": "Cycle 5 of rev-vdW-DF2's simulation at 375 °C, on each nm². Only the largest amounts are given.", "doses": [{"dose": "Co(acac)3", "gases_given_off_less_taken_up": {"H2(g)": 8.1, "CO(g)": 1.2, "CO2(g)": 1.1, "Co(acac)3(g)": -0.78, "H2O(g)": 0.066, "C2H2(g)": 0.0081}, "left_after_its_purge": {"C2*": 4.6, "O*": 1.1}}, {"dose": "SiCl4", "gases_given_off_less_taken_up": {"SiCl4(g)": -1.8, "SiCl2(g)": 1.1, "HCl(g)": 0.035, "CO(g)": 0.014}, "left_after_its_purge": {"Cl*": 5.0, "C2*": 4.6, "O*": 1.1, "CoCl2*": 0.063}, "change_in_solids": {"CoSi(s)": 1.6, "Co2Si(s)": -0.82}}, {"dose": "H2", "gases_given_off_less_taken_up": {"H2(g)": -13, "HCl(g)": 5.2, "C2H4(g)": 4.6, "H2O(g)": 1.1, "CH4(g)": 0.089, "C2H6(g)": 0.021}, "left_after_its_purge": {}, "change_in_solids": {"Co2Si(s)": 0.058, "CoSi(s)": -0.057}}]}, "simulated_window_up_to_400_°C": {"rev-vdW-DF2": "325 to 400 °C", "optB88-vdW": "350 to 400 °C", "RPBE": "none", "rev-vdW-DF2, if every adsorbate crowds every other": "none", "rev-vdW-DF2, if a metal atom can join or leave the film with one halogen, as at a kink": "325 to 400 °C", "what the precursor's own deposition leaves of each window if its carbon can also become graphite with no barrier": {"rev-vdW-DF2": "none", "optB88-vdW": "350 to 400 °C"}, "caveat": "Within rev-vdW-DF2's window, a long dose of the precursor by itself favours solid C. It might go on decomposing on that solid, which the model can't show, so a real window may end far lower.", "solids_within_a_cycle": "At 375 °C rev-vdW-DF2 favours solid C after Co(acac)3, by 0.80 eV an atom; and SiO2 after SiCl4, by 0.83 eV an atom. The model keeps such atoms on top, for another dose to remove, so a real film may be less pure, or that solid.", "self-limited growth, without the window's other conditions": {"rev-vdW-DF2": "300 to 400 °C", "optB88-vdW": "300 to 400 °C", "RPBE": "none"}}}